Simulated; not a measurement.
{"formula": "Ni3Rh7", "space_group": "P-1", "property": "Bader charges", "method": {"name": "r²SCAN, with Bader's analysis of the density", "program": "our DFT code", "known_error": "In our tests on over 100 crystals, our DFT code's and VASP's mean charges of an element differed by 0.01 e in the median, and by about 0.3 e at most, in perchlorates, where our DFT code's match a calculation with all the electrons."}, "notes": ["Sites are numbered by element in the order of the structure's list, and are given only where an element's atoms differ by 0.05 e or more.", "A Bader charge is not an oxidation state: in a salt it's usually smaller, and in an alloy it also counts how the atoms share the space.", "Our own script averages the atoms' charges, and gives any maximum of the density on a bond between two like atoms of a non-metal or metalloid to those atoms.", "Electrons between the atoms, as in an electride, count as an atom's unless the density has a maximum there.", "The remaining notes are on the crystal's structure and ground state.", "r²SCAN can give a metal moments that are too large, or that the real one lacks, and can choose the wrong order."], "caution": "The crystal's structure or ground state is in some doubt; see the notes after the results.", "structure": {"cell": {"a": 4.558, "b": 7.008, "c": 8.739, "alpha": 106.85, "beta": 100.22, "gamma": 96.13}, "sites": [["Ni", "2i", 0.0235, 0.0968, 0.2725], ["Ni", "2i", 0.0748, 0.3023, 0.8273], ["Ni", "2i", 0.173, 0.699, 0.9255], ["Rh", "2i", 0.1203, 0.4957, 0.3701], ["Rh", "2i", 0.2212, 0.8999, 0.4727], ["Rh", "2i", 0.2688, 0.0977, 0.0213], ["Rh", "2i", 0.3237, 0.2998, 0.5755], ["Rh", "2i", 0.3706, 0.4976, 0.1205], ["Rh", "2i", 0.426, 0.7045, 0.6797], ["Rh", "2i", 0.4718, 0.8968, 0.2219]], "relaxed_in": "r²SCAN", "starting_structure": "a calculated one from the Alexandria database"}, "values": {"mean_charges_e": {"Ni": 0.21, "Rh": -0.09}, "charges_of_unlike_sites_e": {"Rh1": -0.08, "Rh2": -0.07, "Rh3": -0.13, "Rh4": -0.05, "Rh5": -0.13, "Rh6": -0.07, "Rh7": -0.11}, "mean_basin_volumes_Å3": {"Ni": 10.5, "Rh": 14.0}}, "ground_state": {"method": "r²SCAN", "program": "our DFT code", "energy_above_hull_meV_per_atom": 37, "magnetic_order": "antiferromagnetic", "kind_of_order_is_decided_in_this_method": false}, "notes_on_the_results": {"notes": ["The remaining notes are on the crystal's structure and ground state.", "The magnetic order is undecided, since the lowest states are too close to rank with confidence.", "The ground state leaves out spin–orbit coupling, which is strong on Rh, and can change or remove the moments, and with them the order and any gap."]}, "run_times": {"this_property": ["Our DFT code, r²SCAN single point with Bader charges (40 atoms, 231 k-points, spin-polarised): 6.1 min on 32 vCPUs (Intel Xeon)."]}}